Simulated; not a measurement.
{"property": "migration barrier, by several methods", "host": "Si3N4", "host_structure": "β-phase", "defect": "interstitial O", "charge": 0, "unpaired_electrons": 0, "definition": "The highest point of the lowest path that was found on which the guest can travel without end in at least one direction, counted from the defect's lowest form (a form is a relaxed local minimum), at a fixed charge and spin. As for diffusion in equilibrium, the path needn't pass through that form, though a guest that starts there has to get out of it first. The guest may take a host atom's site while that atom stays beside it (within 3.3 Å for the lowest form, unless the path has a lower one, and about 4.3 Å on the way, or 0.3 Å more in the larger cell). It leaves out the energy to form the defect, and any trapping at others. That path is r²SCAN's, for travel along [0 0 1]. A rough first look in r²SCAN tried the charges +2, 0 and −2, and set aside +2, for which it had no lowest form that held its carriers. This one was taken as the lowest of the rest over part of the gap. It needn't be the stable one at a given Fermi level.", "in_every_method": "The structures are r²SCAN's, in fixed supercells on the host's r²SCAN lattice, and the other methods' values are at those. A method shares the doubts of those that it builds on. There is no zero-point, thermal or spin–orbit term, and the two functionals have no added dispersion term. The values are for supercells with no spin polarisation, and a state with opposite moments on two parts of the defect can be lower.", "check_against_measurements": "Only the two functionals were set against measurements of anything like this defect. The search can miss a lower form or path, which no later method would mend, and a measured barrier can include trapping or be along a harder direction.", "methods": [{"method": "r²SCAN", "program": "dft", "how": "Plane-wave PAW DFT, on the host's r²SCAN lattice, with the supercell fixed and all atoms free. Forms were relaxed from many starts and joined by climbing-image elastic bands, in r²SCAN at 420 eV, in 126 sites with one mean-value k-point. The search then went on from its low forms and hops in 280 sites with the Γ point. In all it took 116 relaxations and 91 bands in r²SCAN. r²SCAN's barrier is from single points on the deciding structures, at 520 eV with one mean-value k-point. Those runs were made earlier, and aren't among the times below.", "known_error": "It missed 10 loosely measured barriers of interstitials, most in nitrides, by 0.43 eV on average (at worst 1.15 too low).", "barrier_eV": 1.11}, {"method": "HSE06", "program": "dft", "how": "r²SCAN's value, plus the change from r²SCAN to HSE06 in self-consistent single points, in 126 sites at 520 eV with one mean-value k-point.", "known_error": "With its own structures it did about as well as r²SCAN on those.", "barrier_eV": 1.34}, {"method": "RPA+ on r²SCAN's orbitals", "program": "dft", "how": "r²SCAN's value, plus the change from r²SCAN to exact exchange with random-phase correlation and a local short-range correction, evaluated once on r²SCAN's orbitals. That is for the whole cell of 126 sites at 500 eV, without the cores' correlation, at the one k-point (½, ½, 0).", "known_error": "It wasn't checked on this sort of defect, and was no nearer than r²SCAN to other guests' measured barriers. Another k-point moved its change by up to 0.24 eV in a test with a small gap, and by 0.03 or less in four others.", "barrier_eV": 1.22, "each_run_with_its_scf": ["24.0 minutes on 32 vCPUs, with 24 GiB", "24.4 minutes on 32 vCPUs, with 24 GiB"]}, {"method": "RPA+ on HSE06's orbitals", "program": "dft", "how": "HSE06's value, plus the change from HSE06 to exact exchange with random-phase correlation and a local short-range correction, evaluated once on HSE06's orbitals. That is for the whole cell of 126 sites at 500 eV, without the cores' correlation, at the one k-point (½, ½, 0).", "known_error": "It wasn't checked on this sort of defect, and was no nearer than r²SCAN to other guests' measured barriers. Other k-points moved its change by up to 0.05 eV in five hops in Si and Ge.", "barrier_eV": 1.25, "each_run_with_its_scf": ["27.3 minutes on 32 vCPUs, with 32 GiB", "31.5 minutes on 32 vCPUs, with 32 GiB"]}, {"method": "CCSD(T) embedded in RPA+", "program": "dft", "how": "The value in RPA+ on HSE06's orbitals, plus the change when coupled cluster with singles, doubles and perturbative triples replaces it for 54 electrons on and around 1 O, 6 N and 5 Si, in the same cell and at the same k-point. It keeps about 8 to 11 virtual natural orbitals for each occupied one, with an MP2 correction for more. The rest of the crystal stays in RPA+.", "known_error": "It wasn't checked on this sort of defect, and was no nearer than r²SCAN to other guests' measured barriers. A larger region or more virtual orbitals moved it by up to 0.03 eV in five simple closed-shell hops.", "barrier_eV": 1.29, "each_run_with_its_scf_and_rpa": ["64.2 minutes on 32 vCPUs, with 39 GiB", "61.9 minutes on 32 vCPUs, with 39 GiB"]}], "warnings_in_those_runs": {"correlation_precision": "With these settings, the correlated method runs partly below double precision."}, "structures": {"about": "r²SCAN's places in the smaller cell, in Å, of the atoms near the change, at the minimum and then at the saddle, where like atoms are paired by nearness. The saddle needn't lie beside the minimum, so the arrows needn't show a single hop, and an atom's periodic image may be nearer to the guest than the place that is shown. A star marks CCSD(T)'s region.", "unit_cell_ang": [[7.605, 0.0, 0.0], [-3.803, 6.587, 0.0], [0.0, 0.0, 2.906]], "supercell_ang": [[0.0, 0.0, 8.717], [0.0, 13.173, 0.0], [-11.408, -6.587, 0.0]], "atoms": ["O* 0.00 0.00 0.00 → 1.57 2.40 -0.72", "N* 1.11 1.02 0.00 → 0.91 0.88 0.10", "Si* -0.64 1.67 0.00 → -0.62 1.80 0.04", "N* 2.08 3.70 -1.45 → 2.22 3.93 -1.55", "Si* 1.23 4.15 0.00 → 1.24 4.11 -0.02", "Si* 1.94 0.61 -1.52 → 1.89 0.70 -1.43", "N* -0.34 3.43 0.00 → -0.39 3.52 0.06", "N* 3.50 1.32 -1.46 → 3.53 1.29 -1.50", "Si* 3.69 3.04 -1.45 → 3.75 3.01 -1.48", "N* -1.47 1.40 -1.50 → -1.37 1.30 -1.44", "N* -1.47 1.40 1.51 → -1.40 1.30 1.50", "Si* 1.94 0.61 1.53 → 1.88 0.58 1.53", "N 2.08 3.70 1.45 → 2.10 3.76 1.46", "N 1.02 1.08 -2.90 → 1.03 1.05 -2.90", "N 2.11 -1.10 -1.46 → 2.08 -1.07 -1.44", "N 2.11 -1.10 1.47 → 2.08 -1.12 1.48", "N -2.74 -0.66 0.00 → -2.73 -0.68 0.02", "Si 1.26 4.18 -2.90 → 1.26 4.23 -2.97", "Si 2.09 -2.04 0.00 → 2.09 -2.04 0.00", "N 3.50 1.32 1.46 → 3.44 1.30 1.43", "N -0.33 3.51 -2.91 → -0.31 3.51 -2.88", "Si 3.69 3.04 1.46 → 3.67 3.02 1.44", "Si -0.57 1.81 -2.90 → -0.53 1.79 -2.88", "N 0.70 -3.07 0.00 → 0.69 -3.06 0.01", "Si -2.79 0.28 -1.46 → -2.76 0.27 -1.44", "Si -2.79 0.28 1.47 → -2.78 0.26 1.48", "N 4.49 3.53 0.00 → 4.50 3.51 -0.01", "N 1.02 1.08 2.91 → 1.02 1.07 2.94"]}, "run_times": ["r²SCAN single point, in the DFT code, 2 runs (127 atoms): 10 to 14 s each on 16 vCPUs (AMD EPYC, Intel Xeon).", "HSE06 single point, in the DFT code, 2 runs (127 atoms): 40 to 62 s each on 16 vCPUs (AMD EPYC, Intel Xeon).", "RPA+ single point on r²SCAN's orbitals, in the DFT code, 2 runs (127 atoms): 1,443 to 1,466 s each on 32 vCPUs (AMD EPYC).", "RPA+ single point on HSE06's orbitals, in the DFT code, 2 runs (127 atoms): 1,638 to 1,892 s each on 32 vCPUs (AMD EPYC).", "CCSD(T) within RPA+ single point on HSE06's orbitals, in the DFT code, 2 runs (127 atoms): 3,717 to 3,853 s each on 32 vCPUs (AMD EPYC)."]}